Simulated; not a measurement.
{"formula": "Mg3Pt4Sn", "space_group": "I4/mmm", "property": "Bader charges", "method": {"name": "r²SCAN, with Bader's analysis of the density", "program": "our DFT code", "known_error": "In our tests on over 100 crystals, our DFT code's and VASP's mean charges of an element differed by 0.01 e in the median, and by about 0.3 e at most, in perchlorates, where our DFT code's match a calculation with all the electrons."}, "notes": ["A Bader charge is not an oxidation state: in a salt it's usually smaller, and in an alloy it also counts how the atoms share the space.", "Our own script averages the atoms' charges, and gives any maximum of the density on a bond between two like atoms of a non-metal or metalloid to those atoms.", "Electrons between the atoms, as in an electride, count as an atom's unless the density has a maximum there.", "The values leave out spin–orbit coupling."], "structure": {"cell": {"a": 4.178, "c": 14.731}, "sites": [["Mg", "2a", 0, 0, 0], ["Mg", "4e", 0, 0, 0.2485], ["Pt", "8g", 0, 0.5, 0.1257], ["Sn", "2b", 0, 0, 0.5]], "relaxed_in": "r²SCAN", "starting_structure": "a calculated one from the Alexandria database"}, "values": {"mean_charges_e": {"Mg": 1.63, "Pt": -1.4, "Sn": 0.72}, "mean_basin_volumes_Å3": {"Mg": 5.2, "Pt": 24.2, "Sn": 16.2}}, "ground_state": {"method": "r²SCAN", "program": "our DFT code", "energy_above_hull_meV_per_atom": 47, "magnetic_order": "none"}, "run_times": {"this_property": ["Our DFT code, r²SCAN single point with Bader charges (8 atoms, 800 k-points): 20 s on 4 vCPUs (AMD EPYC)."]}}